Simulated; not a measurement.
{"material": "amorphous Si₄₇B₂₉Al₁₆Ge₈ oxide", "family": "silicate glasses and oxynitrides", "design": {"base": "Si", "second": "Al", "second_percent": 16, "third": "Ge", "third_percent": 8, "fourth": "B", "fourth_percent": 29, "nitrogen": 0}, "nominal_atomic_percent": {"Al": 5.77, "B": 10.45, "Ge": 2.88, "O": 63.96, "Si": 16.94}, "method": "One cell of this glass, which learned potentials quenched from the melt and DFT then relaxed. One cell's values scatter about the glass's. Springs kept the hot anions from pairing. So fast a quench leaves more disorder than a real glass has, and the composition may really crystallise or unmix. VASP then calculated the cells in r²SCAN+rVV10 at one k-point, without spin. A cell counts as relaxed if no force is over 0.15 eV/Å. A learned potential proposes how the ions follow a strain or a field, and directions in which it slides are pinned. That can leave one cell's modulus a fifth too high. The moduli are Voigt's averages, an upper bound. Neighbours are counted within 1.32 times the cation's usual distance to its three nearest anions, and their means are over the cations. The mean bond length averages each kind of bond's median. The formation energy is from the elements' crystals and molecules, whose runs had their own cutoff and k-meshes, with no correction. The electrons' responses are plain r²SCAN's. The spectrum is of independent electrons on a finer mesh, with the empty bands raised by HSE06's shift. Tauc's line is fitted where α is 30,000 to 200,000 per cm, and no gap is given where it ends well below the cells' lowest transitions. The index is at 633 nm, from ε∞ in a finite field, with that spectrum's dispersion.", "check_against_measurements": {"summary": "Against measurements on dense films and bulk glasses of oxides and oxynitrides, this method's mean error, and its root-mean-square error in a change, were: density 1% low and 5% (45 cases); Young's modulus 18% low and 21% (29 cases); index 1% high and 3% (34 cases); dielectric constant κ 3% low and 37% (76 cases); Tauc gap 13% low and 23% (31 cases, and 1 with no value). Over amorphous materials of all sorts, they were 1% high and 2% for 50 bond lengths, and 1% high and 13% for 53 coordination numbers. No formation energy or thermal conductivity was compared.", "properties": {"density": {"bar": "met", "least_change_taken_as_resolved": "12%"}, "Young's modulus": {"bar": "missed, with an error in a change of 21% (23% among films), against a bar of 11% and 64% for predicting no change", "least_change_taken_as_resolved": "26%"}, "refractive index": {"bar": "missed, with an error in a change of 4.1% among films, against a bar of 3.5% and 19% for predicting no change", "least_change_taken_as_resolved": "7%"}, "dielectric constant κ": {"bar": "missed, with an error in a change of 37% (45% among films), against a bar of 15% and 90% for predicting no change", "least_change_taken_as_resolved": "57%"}, "Tauc gap": {"bar": "missed, with an error in a change of 23%, against a bar of 9% and 39% for predicting no change", "least_change_taken_as_resolved": "26%"}, "mean bond length": {"bar": "missed, with an error in a change of 2.7% among films, against a bar of 2% and 22% for predicting no change", "least_change_taken_as_resolved": "4%"}, "mean coordination number": {"bar": "missed, with an error in a change of 13% (15% among films), against a bar of 10% and 69% for predicting no change", "least_change_taken_as_resolved": "17%"}}}, "atoms_in_the_cell": {"Al": 5, "B": 11, "Ge": 3, "O": 64, "Si": 17}, "density_g_per_cm3": 2.354, "youngs_modulus_gpa": 54.749, "mean_coordination": 3.833, "mean_bond_length_angstrom": 1.599, "formation_energy_ev_per_atom": -2.729, "static_dielectric_constant": 4.196, "refractive_index": 1.495, "tauc_gap_ev": 5.998, "bulk_modulus_gpa": 38.873, "shear_modulus_gpa": 21.635, "electronic_dielectric_constant": 2.209, "hse06_gap_between_levels_at_gamma_ev": 6.408, "failures": [], "structure_from_the_learned_potential": {"cubic_cell_side_angstrom": 11.178, "positions_angstrom": {"Al": [[4.674, 4.861, 4.151], [10.515, 9.986, 3.932], [9.091, 1.68, 4.081], [3.786, 3.991, 6.773], [0.07, 2.681, 6.35]], "B": [[3.37, 2.53, 4.379], [11.1, 8.979, 1.101], [8.779, 10.825, 8.838], [6.282, 8.35, 9.02], [8.927, 6.96, 3.358], [6.251, 9.869, 1.705], [3.281, 1.14, 9.407], [8.84, 3.193, 5.896], [7.909, 8.009, 1.435], [1.258, 10.571, 2.485], [2.156, 8.463, 1.681]], "Ge": [[7.412, 3.743, 0.953], [7.662, 4.518, 3.435], [1.725, 5.318, 4.992]], "O": [[8.81, 8.035, 2.488], [6.867, 4.727, 10.782], [0.953, 10.553, 9.694], [3.169, 7.6, 1.665], [10.49, 1.824, 3.067], [3.202, 0.948, 8.053], [7.792, 2.113, 0.415], [7.088, 10.115, 5.525], [0.278, 2.967, 8.184], [5.622, 9.319, 9.75], [6.455, 10.234, 2.999], [7.81, 6.251, 3.653], [4.102, 0.38, 10.193], [10.653, 8.936, 5.25], [9.005, 0.536, 9.85], [7.761, 6.858, 0.734], [2.677, 4.062, 8.069], [9.782, 4.185, 6.477], [9.045, 10.875, 3.945], [5.118, 6.557, 0.384], [0.971, 8.127, 1.032], [7.655, 5.588, 7.086], [1.258, 0.533, 1.721], [9.938, 5.37, 8.702], [6.613, 7.124, 9.522], [3.134, 9.202, 10.576], [6.324, 3.872, 2.395], [5.347, 4.318, 7.396], [0.961, 1.195, 6.117], [7.179, 9.092, 1.057], [6.248, 4.61, 4.933], [1.289, 3.1, 1.766], [9.659, 1.99, 5.809], [10.12, 6.733, 3.977], [8.703, 3.507, 4.426], [11.004, 9.779, 2.231], [7.745, 10.99, 7.978], [0.949, 10.801, 3.972], [4.736, 6.103, 3.0], [3.467, 5.28, 5.48], [1.646, 5.312, 3.246], [7.619, 3.075, 6.58], [9.643, 9.749, 8.729], [3.182, 4.946, 1.184], [8.738, 4.328, 1.935], [6.668, 8.624, 7.736], [2.286, 9.648, 2.326], [7.326, 1.326, 4.082], [9.834, 6.907, 6.629], [10.517, 1.751, 0.463], [10.288, 9.173, 0.021], [2.999, 10.758, 5.743], [5.118, 10.221, 1.016], [5.209, 10.735, 7.185], [3.543, 3.552, 3.378], [9.367, 3.165, 9.849], [0.814, 8.26, 9.234], [1.151, 3.816, 5.565], [3.959, 2.715, 5.562], [1.055, 6.801, 5.555], [0.789, 4.213, 10.088], [2.947, 9.52, 8.026], [2.616, 1.495, 3.995], [2.506, 2.154, 9.921]], "Si": [[7.381, 10.909, 4.141], [3.614, 10.776, 7.227], [1.746, 3.315, 9.088], [10.718, 7.362, 5.364], [9.257, 5.551, 7.231], [0.27, 1.815, 1.796], [10.579, 4.005, 9.252], [6.681, 4.384, 6.557], [2.321, 4.174, 2.304], [9.174, 1.838, 10.77], [6.574, 6.326, 10.925], [6.694, 10.12, 7.087], [2.057, 9.348, 9.36], [4.06, 6.29, 1.566], [1.867, 0.492, 5.042], [10.897, 9.431, 9.702], [4.53, 10.061, 10.692]]}}, "structure_relaxed_by_dft": {"cubic_cell_side_angstrom": 11.165, "positions_angstrom": {"Al": [[4.673, 4.848, 4.154], [10.495, 9.981, 3.92], [9.095, 1.69, 4.08], [3.772, 3.98, 6.77], [0.059, 2.691, 6.365]], "B": [[3.365, 2.528, 4.368], [11.077, 8.964, 1.101], [8.773, 10.821, 8.813], [6.272, 8.331, 8.995], [8.929, 6.947, 3.339], [6.26, 9.858, 1.688], [3.272, 1.136, 9.405], [8.824, 3.182, 5.903], [7.932, 8.003, 1.406], [1.263, 10.566, 2.487], [2.16, 8.453, 1.679]], "Ge": [[7.385, 3.721, 0.957], [7.648, 4.509, 3.44], [1.72, 5.312, 4.984]], "O": [[8.829, 8.025, 2.467], [6.85, 4.709, 10.767], [0.951, 10.53, 9.694], [3.173, 7.592, 1.668], [10.492, 1.837, 3.07], [3.198, 0.954, 8.046], [7.763, 2.087, 0.412], [7.078, 10.121, 5.506], [0.274, 2.976, 8.2], [5.608, 9.296, 9.726], [6.468, 10.229, 2.978], [7.804, 6.249, 3.626], [4.084, 0.36, 10.185], [10.63, 8.927, 5.234], [9.007, 0.543, 9.825], [7.792, 6.851, 0.7], [2.674, 4.059, 8.076], [9.776, 4.168, 6.502], [9.037, 10.884, 3.938], [5.147, 6.571, 0.408], [0.97, 8.119, 1.032], [7.649, 5.576, 7.082], [1.256, 0.538, 1.717], [9.927, 5.384, 8.715], [6.606, 7.103, 9.495], [3.127, 9.161, 10.568], [6.3, 3.855, 2.4], [5.332, 4.308, 7.396], [0.951, 1.2, 6.133], [7.189, 9.083, 1.034], [6.247, 4.612, 4.933], [1.294, 3.104, 1.743], [9.645, 1.978, 5.81], [10.117, 6.708, 3.972], [8.705, 3.514, 4.434], [10.983, 9.771, 2.228], [7.734, 10.99, 7.957], [0.939, 10.792, 3.973], [4.732, 6.091, 3.01], [3.463, 5.269, 5.476], [1.639, 5.307, 3.236], [7.6, 3.063, 6.582], [9.631, 9.736, 8.708], [3.193, 4.947, 1.171], [8.721, 4.304, 1.932], [6.664, 8.62, 7.713], [2.287, 9.641, 2.325], [7.325, 1.349, 4.062], [9.831, 6.894, 6.619], [10.495, 1.746, 0.465], [10.263, 9.157, 0.018], [2.985, 10.749, 5.737], [5.12, 10.2, 1.007], [5.2, 10.728, 7.172], [3.533, 3.556, 3.37], [9.349, 3.178, 9.86], [0.802, 8.233, 9.215], [1.153, 3.808, 5.565], [3.969, 2.72, 5.545], [1.061, 6.801, 5.55], [0.792, 4.223, 10.109], [2.938, 9.513, 8.02], [2.591, 1.502, 3.998], [2.493, 2.149, 9.926]], "Si": [[7.374, 10.917, 4.124], [3.606, 10.768, 7.219], [1.741, 3.321, 9.102], [10.709, 7.353, 5.353], [9.251, 5.548, 7.24], [0.271, 1.823, 1.788], [10.564, 4.019, 9.274], [6.665, 4.377, 6.56], [2.323, 4.178, 2.288], [9.152, 1.834, 10.757], [6.584, 6.314, 10.903], [6.687, 10.118, 7.067], [2.051, 9.316, 9.353], [4.073, 6.29, 1.571], [1.846, 0.498, 5.047], [10.878, 9.409, 9.687], [4.521, 10.03, 10.677]]}}, "run_times": ["melt and quench on the learned potential PET-MAD-S 1.6 (with VASP's single points, to correct its pressure), 6 runs (100 to 102 atoms): 5,191 to 8,632 s each on 4 vCPUs (AMD EPYC, Intel Xeon).", "r²SCAN+rVV10 relaxation in VASP, 6 runs (100 to 102 atoms): 472 to 1,963 s each on 16 vCPUs (AMD EPYC, Intel Xeon).", "r²SCAN response to a field in VASP, 4 runs (100 atoms): 874 to 2,073 s each on 16 vCPUs (AMD EPYC, Intel Xeon).", "r²SCAN+rVV10 force constants in VASP, 4 runs (100 atoms): 858 to 1,529 s each on 16 vCPUs (AMD EPYC, Intel Xeon).", "r²SCAN+rVV10 elastic constants in VASP, 6 runs (100 to 102 atoms): 1,426 to 2,261 s each on 16 vCPUs (AMD EPYC, Intel Xeon).", "HSE06 levels in VASP, 4 runs (100 atoms): 130 to 187 s each on 16 vCPUs (AMD EPYC, Intel Xeon).", "r²SCAN optical spectrum in VASP, 4 runs (100 atoms): 349 to 719 s each on 16 vCPUs (AMD EPYC, Intel Xeon).", "r²SCAN response to a field in VASP (again, by damped steps, as the Born charges had missed their sum rule), 2 runs (100 atoms): 1,639 to 2,080 s each on 16 vCPUs (AMD EPYC)."]}